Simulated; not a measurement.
{"film": "amorphous Ga–Zn oxide (Ga:Zn = 5:1)", "defect": "an oxygen vacancy", "method": "Plane-wave PAW DFT in VASP 6.6.1, with the potentials In_d, Ga_d_GW, Zn, O and H, at 450 eV, in a periodic amorphous cell of about 72 metal atoms, made self-consistent at the one k-point (¼, ¼, ¼). Each run begins with a rough one in PBEsol, which in a charged cell gives a BRMIX warning, as it starts from neutral atoms. Every run is a single point at a structure that r²SCAN relaxed in our DFT code, in a cell that a learned potential had quenched. A defect's structure is a minimum from a search about one site. It needn't be the lowest there, nor its charge the stable one. The cell has one defect for about 100 O, and a uniform background cancels any charge. Its O are matched to the perfect film's by the least movement, which also names any vacant site, and a distance from the defect is from the nearest of that site and its H. r²SCAN and LAK are meta-GGAs, and HSE06 is a screened hybrid. A shift is a core electron's binding energy, as XPS sees it, less its element's mean in the perfect cell. An initial-state shift has no hole, and is that of the depth of r²SCAN's 1s level, for the metals too. A shift with the hole comes from the cost in total energy of taking an electron from one atom's O 1s, In 3d, Ga 2p or Zn 2p shell and out of the cell, while the valence electrons relax, without spin, and the atoms and the other core electrons are held. That cost less the 1s level's depth is set against its mean over eight O, or two atoms of that metal, drawn at random from the perfect cell, and the difference is added to the initial-state shift. A defect's cell is aligned with the perfect one on the levels of the half of the atoms that lie furthest from the defect. The atoms described are any hydroxyl's O, the nearest metal to any H on metal and, where electrons are trapped, the nearby metal or pair of metals whose spheres gain most s electrons in r²SCAN. Beside an H, those must also match the metals that hold the electrons in our DFT code. If that leaves no O or no metal, the most changed one is added, which is that within 4 Å whose 1s level the defect moves most, up or down. In, Ga and Zn count as bonded to O within 2.65, 2.35 and 2.5 Å, and to H within 2.45, 2.2 and 2.25, and H to O within 1.3.", "film's_making": "The film is modelled by 8 cubic, periodic and stoichiometric cells of 174 atoms, with no surface and no hydrogen of their own. A learned potential cooled each from a melt, at 10 K/ps from 1,900 to 700 K, at no pressure. r²SCAN relaxed the cells to zero pressure, though a cube keeps a shear stress of about 1 GPa, and aged them: it put a vacancy (neutral, and +2) or a proton at each O, or a hydride beside each metal atom, relaxed, undid that and relaxed again, and kept any form that was over 0.04 eV lower with no O–O or metal–metal bond. A wider search can still find lower ones. A sputtered or ALD film isn't made so, and its structure may differ.", "known_errors": "An initial-state shift can have the wrong sign beside a defect: in our first 450 or so defects, r²SCAN's hole added 0.4 to 1.0 eV at a hydroxyl, and took 0.3 to 1.0 eV from a metal with trapped electrons, 0.2 ± 0.1 from a hydride's metal and 0.1 ± 0.2 from an O beside a vacancy. Beside a charged defect that was alone, with no free carriers, the shifts would be roughly 0.2 eV higher for each positive charge and lower for each negative one, which can be 100% of them, and that isn't added. The few drawn atoms leave the zero of the shifts with a hole unsure by about 0.04 eV, or 8% of a shift of 0.5 eV. In five defects' cells, a cutoff of 600 eV or four k-points moved r²SCAN's shifts by at most 0.01 eV, or 2% of their mean size. Between gases, such shifts were within about 5% of those of PySCF with all electrons, though each metal had only two or three gases. No larger cell was tried, and no second code has repeated a film.", "lab_check": "Against hydroxyls' measured O 1s shifts in eight crystalline hydroxides and oxyhydroxides, r²SCAN's were 14% (0.16 eV) off on average, mostly too small, which passes our bar of 25%. LAK's and HSE06's were 12% off. In amorphous InGaZnO₄, ZnGa₂O₄ and ZnAl₂O₄, seven separations of O 1s from a metal's line, less the same in that metal's own oxide, were 92% (0.23 eV) off in r²SCAN, which misses that bar, though the sources themselves scatter by 0.1 to 0.3 eV. The shifts of metal–metal bonds in GaSe and InSe had the right sign and were 33% too small, but are too few for a test. No shift at a vacancy or a hydride was checked.", "series": "XPS shifts: oxygen vacancies in amorphous Ga–Zn oxide (Ga:Zn = 5:1)", "cell": {"name": "cell 5, site 133", "atoms_with_no_defect": "Ga60 Zn12 O102", "side_Å": 12.83, "film's_density_g/cm³": 5.2}, "charge": "0", "metals_about_the_vacant_site_in_the_perfect_film": "Ga2Zn", "atoms_within_4_Å_of_the_defect_or_described_below,_by_their_numbers_in_this_cell,_xyz_in_Å": "the vacant site: 0.00 0.00 0.00; Ga 4: 0.59 -0.36 -1.00; Ga 56: -0.54 1.46 0.33; O 116: 0.70 -2.12 -0.47; Zn 69: -0.76 -2.32 0.72; O 97: -0.66 -0.42 -2.43; O 159: 1.65 1.32 1.62; O 96: 2.56 -0.07 -0.82; O 162: -1.46 1.25 2.03; O 111: -2.04 1.89 -0.99; Ga 43: 2.90 0.08 1.03; O 91: 0.19 3.23 0.41; Ga 11: -1.58 1.14 -2.64; O 155: -0.56 -2.06 2.56; O 123: 2.41 -1.39 1.98; O 121: -2.65 -2.25 0.22; Zn 68: 2.48 -2.64 0.33; Ga 17: 2.04 2.92 0.79; Ga 36: 1.13 -1.80 3.19", "atoms": [{"line": "O 1s of atom 123", "is": "the most changed O within 4 Å", "neighbours_(and_how_many_O_each_metal_has)": "Ga at 1.81 Å (4 O), Ga at 1.82 Å (4 O), Zn at 2.07 Å (4 O)", "from_the_defect_Å": 3.41, "in_the_perfect_film": "Ga at 1.83 Å (4 O), Ga at 1.84 Å (4 O), Zn at 2.00 Å (4 O)", "moved_from_there_Å": 0.08, "initial-state_shift_in_r²SCAN_eV": -0.39, "of_which_the_change_from_the_perfect_film_eV": -0.3, "shift_with_the_hole_eV": {"r²SCAN": -0.35, "LAK": -0.36, "HSE06": -0.38}}, {"line": "Ga 2p of atom 56", "is": "a metal with a share of the trapped electrons", "neighbours": "O at 1.92, 1.95 and 2.04 Å; nearest metal Ga at 2.52 Å", "from_the_defect_Å": 1.59, "in_the_perfect_film": "O at 1.81, 1.88, 1.89 and 1.96 Å; nearest metal Ga at 3.03 Å", "moved_from_there_Å": 0.24, "s_electrons_gained_in_r²SCAN": 0.13, "initial-state_shift_in_r²SCAN_eV": 0.37, "of_which_the_change_from_the_perfect_film_eV": -0.01, "shift_with_the_hole_eV": {"r²SCAN": -0.01, "LAK": -0.03, "HSE06": -0.02}}, {"line": "Ga 2p of atom 4", "is": "a metal with a share of the trapped electrons", "neighbours": "O at 1.84, 1.91 and 2.00 Å; nearest metal Ga at 2.52 Å", "from_the_defect_Å": 1.21, "in_the_perfect_film": "O at 1.88, 1.91, 1.92, 1.99 and 2.04 Å; nearest metal Zn at 2.75 Å", "moved_from_there_Å": 0.81, "s_electrons_gained_in_r²SCAN": 0.12, "initial-state_shift_in_r²SCAN_eV": 0.05, "of_which_the_change_from_the_perfect_film_eV": 0.06, "shift_with_the_hole_eV": {"r²SCAN": -0.35, "LAK": -0.42, "HSE06": -0.37}}], "other_atoms_within_4_Å": {"columns": "the atom (and its neighbours), its distance from the defect in Å, its initial-state shift in r²SCAN, and the change in that from the perfect film, in eV", "rows": ["O 116 (GaZn2, was Ga2Zn2) 2.28 -0.56 0.03", "Zn 69 (4 O) 2.54 -0.03 0.36", "O 97 (Ga2Zn) 2.55 -0.10 0.14", "O 159 (Ga2Zn) 2.66 -0.18 -0.18", "O 96 (Ga3) 2.69 0.02 -0.29", "O 162 (Ga3) 2.80 0.62 -0.04", "O 111 (Ga3) 2.95 0.43 -0.25", "Ga 43 (4 O) 3.08 -0.12 -0.15", "O 91 (Ga3) 3.26 0.38 -0.23", "Ga 11 (4 O) 3.28 0.14 -0.12", "O 155 (GaZn2) 3.33 -0.59 0.02", "O 121 (Ga2Zn) 3.49 -0.03 0.14", "Zn 68 (4 O) 3.64 0.02 -0.32", "Ga 17 (4 O) 3.65 -0.36 -0.07", "Ga 36 (4 O) 3.83 -0.38 -0.11"]}, "initial-state_shifts_in_r²SCAN_of_the_cell's_101_O": {"mean_change_from_the_perfect_film_of_the_10_within_4_Å_eV": -0.1, "greatest_eV": {"here": 0.78, "at_the_same_sites_in_the_perfect_film": 0.77}, "number_over_+0.8_eV": {"here": 0, "at_the_same_sites_in_the_perfect_film": 0}}, "mean_seconds_for_one_hole_on_16_vCPUs,_with_the_last_two_starting_from_r²SCAN's_orbitals": {"the start in PBEsol": 312, "r²SCAN": 391, "LAK": 373, "HSE06": 3289}, "run_times": ["r²SCAN ground state, with core levels and field gradients, in VASP, 2 runs (173 to 174 atoms): 496 to 597 s each on 16 vCPUs (Intel Xeon).", "single points with a core hole in r²SCAN, then LAK, then HSE06, in VASP, 3 runs (173 atoms): 3,612 to 5,178 s each on 16 vCPUs (AMD EPYC, Intel Xeon).", "LAK ground state, with core levels and field gradients, in VASP (173 atoms): 754 s on 16 vCPUs (Intel Xeon).", "HSE06 ground state, with core levels and field gradients, in VASP (173 atoms): 3,516 s on 16 vCPUs (AMD EPYC)."]}